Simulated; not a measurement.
{"material": "rutile TiO₂ with 2 Al for Ti and 1 O vacancy in 8 formula units, in the lowest arrangement found, as a (001) film at −2% biaxial strain", "wanted": "its permittivity, soft modes and gap, as a capacitor's dielectric", "series": ["rutile TiO₂ with 2 Al for Ti and 1 O vacancy in 8 formula units, in the lowest arrangement found, as a (hkl) film at −2% biaxial strain: the film's plane changes", "rutile TiO₂ with n times 2 Al for Ti and 1 O vacancy, in the lowest arrangement found, as a (001) film at −2% biaxial strain: the share changes", "rutile TiO₂ with 2 Al for Ti and 1 O vacancy in 8 formula units, in the lowest arrangement found, as a (001) film under biaxial strain: the strain changes", "rutile TiO₂ with 2 M for Ti and 1 O vacancy in 8 formula units, in the lowest arrangement found, as a (001) film at −2% biaxial strain: M changes"], "method": "Plane-wave PAW DFT in VASP 6.6.1 (a patched build, r10), at 0 K and without spin, in a neutral periodic cell, Ti₆Al₂O₁₅. It has a cutoff of 600 eV, mostly the GW potentials, a correction for Pulay stress, and 16 k-points, moved a quarter of a step off Γ. The learned potential PET-MAD relaxed all 16 distinct arrangements of the added and missing atoms, and the film keeps the stress-free cell's. It then searched for distortions from 33 shaken starts, and PBEsol relaxed its lowest 2 minima and went on from the lowest. The arrangements had two searches, of which the second and longer favoured symmetric ones, and replaced the first only if PBEsol put it 3 meV per formula unit lower. As the cell repeats, its added Al atoms form endless sheets of sites under 4.7 Å apart. Each functional relaxed the atoms and the lattice itself, and went on downhill wherever a vibration at Γ was unstable, alone or with a strain, whose stiffness was taken from the learned potential. So only distortions with this cell's period were tried. The film is a bulk cell with no surfaces, which can stretch and shear out of its plane. Its strain is counted from the stress-free cell's lattice in the same functional, with the shear that its dopants' order gives it, and is positive in tension. Force constants are by central differences: along all 66 directions in PBEsol, and along the soft and polar ones (11 in r²SCAN+rVV10 and 10 in the LDA) in the others, with PBEsol's between the rest. Optical permittivities and Born charges are by perturbation theory, which VASP doesn't have for meta-GGAs. So each permittivity that is labelled r²SCAN+rVV10 has that functional's structure and forces, but PBEsol's optical part and Born charges on that structure. For fields of 1 MV/cm, the atoms are relaxed at fixed strain under the field's forces on their zero-field Born charges, with the symmetry that the field leaves. Gaps are on a finer mesh through Γ. A hybrid's is for the r²SCAN+rVV10 structure, as PBEsol's gap there plus the hybrid's change from it on a coarse mesh. The dielectric-dependent hybrid is PBE0 with its share of exact exchange set to 1 over PBEsol's mean optical permittivity there.", "definitions": "Permittivities are relative and at fixed strain, for one domain with classical ions at 0 K, and have no part from moving walls, hopping defects or carriers. a, b and c are the conventional axes of the ideal rutile structure, as this cell deforms them. Where it shears them, values along a, b and c are along the three perpendicular directions that lie nearest to them. A mean is a third of the trace. A numerical range is for every force constant being 0.1 eV/Å² stiffer or softer, and a permittivity is given as over a value where a direction that carries a dipole is too flat to resolve. The permittivity between two fields is the change in electric displacement over the change in field, each applied to the relaxed cell. An axis's soft mode is the lowest transverse vibration that gives at least a tenth of the ions' permittivity along it, or else the one that gives most. Where several give about a tenth, a slight change in the forces can change which that is. Even with no strain, a film's plane can split equal vibrations, and so their share. A negative frequency is an imaginary one. A polar distortion is one that allows a polarisation which the ions on their ideal sites wouldn't, and may be only a dopant's off-centring. Shifts are from the nearest ideal sites, less the anions' mean shift. Their polarisation has no part from the electrons, and includes that of the atoms that move around a dopant or vacancy, which isn't ferroelectricity. Space groups hold within 0.012 Å, and coordinations are Hoppe's effective ones. A cell's framework is the bonds of the cations on Ti's sites, up to 1.3 times each one's mean length. The cell counts as its phase while it keeps most of the ideal framework's bonds, gains few others, and keeps roughly its shape, so it may be tilted, distorted, or rebuilt around a dopant.", "known_errors": ["Against measurements, where the first method is judged by marks that were set beforehand. In these checks alone, a cell with any polar distortion counts as having a 1/ε of 0, since none of the measured crystals is ferroelectric.", "1/ε of rutile, anatase, SnO₂ and GeO₂ at room temperature, in r²SCAN+rVV10, PBEsol and the LDA: 7 values are off by a mean 27%, 31% and 21%, or with signs −23%, −31% and −19% (mark 20%). That misses.", "1/ε of rutile, titanates and BaZrO₃ under 50 K, in r²SCAN+rVV10, PBEsol and the LDA: 6 values are off by a mean 32%, 49% and 31%, or with signs −27%, −49% and −2.7% (mark 20%). That misses.", "1/ε between undoped oxides or their axes, in r²SCAN+rVV10, PBEsol and the LDA: 20 changes are off by 23%, 24% and 26% of their mean size (mark 50%); the sign is right in 20, 20 and 20 of 20 (mark 80%). That passes. Scored again afterwards, with each polar cell's own permittivity: 20 changes are off by 24%, 26% and 26% of their mean size; the sign is right in 20, 19 and 20 of 20.", "1/ε with doping or alloying, in rutile, perovskites and MgO, where Al in rutile has only a sign, in r²SCAN+rVV10, PBEsol and the LDA: 7 changes are off by 132%, 122% and 136% of their mean size (mark 50%); the sign is right in 8, 5 and 7 of 10 (mark 80%). That misses. Scored again afterwards, with each polar cell's own permittivity: 7 changes are off by 62%, 72% and 63% of their mean size; the sign is right in 8, 6 and 7 of 10.", "Anatase's soft mode under strain, with no measurement on strained rutile, in r²SCAN+rVV10, PBEsol and the LDA: 3 changes are off by 113%, 121% and 62% of their mean size (mark 50%); the sign is right in 3, 3 and 3 of 3 (mark 100%). That misses.", "SrTiO₃'s permittivity between ±1 MV/cm at room temperature, from a fit that is probably extrapolated, and which of two directions in rutile a field lowers more, in r²SCAN+rVV10, PBEsol and the LDA: 1 value is off by 39%, 54% and 17%, or with signs 39%, 54% and 17% (mark 30%); the sign is right in 1, 1 and 1 of 1 (mark 100%). That misses.", "Undoped oxides' soft modes at room temperature, in r²SCAN+rVV10, PBEsol and the LDA: 11 values are off by a mean 17%, 27% and 15%, or with signs −14%, −27% and −9% (mark 15%). That misses.", "Lattice constants from rutile to RuO₂, IrO₂ and SnO₂, in r²SCAN+rVV10, PBEsol and the LDA: 6 changes are off by 10%, 17% and 16% of their mean size (mark 20%); the sign is right in 6, 6 and 6 of 6 (mark 100%). That passes.", "Undoped oxides' lattice constants at room temperature, in r²SCAN+rVV10, PBEsol and the LDA: 12 values are off by a mean 0.2%, 0.3% and 1.2%, or with signs −0.2%, −0.3% and −1.2% (mark 0.5%). That passes.", "Undoped oxides' optical permittivity, which for the first method is PBEsol's on its structure, in r²SCAN+rVV10, PBEsol and the LDA: 7 values are off by a mean 15%, 16% and 15%, or with signs 15%, 16% and 15% (mark 10%). That misses.", "Undoped oxides' gaps, mostly optical ones, in HSE06, the dielectric-dependent hybrid, r²SCAN+rVV10, PBEsol and the LDA: 18 values are off by a mean 8%, 6%, 29%, 42% and 40%, or with signs −2.6%, 3.0%, −29%, −42% and −40% (mark 10%); 11 changes are off by 38%, 20%, 38%, 48% and 43% of their mean size (mark 50%); the sign is right in 10, 11, 10, 9 and 10 of 11 (mark 80%). That passes.", "Undoped rutile TiO₂ is much too soft here. Its permittivity in r²SCAN+rVV10 is about 270 along a and 440 along c, against a measured 90 and 167 at room temperature, and 115 and 251 at 4 K (Samara and Peercy). So it probably turns polar too readily with strain or dopants. In PBEsol even the stress-free crystal distorts, by its vibration at (½, ½, ¼), which the real one doesn't.", "A ferroelectric cell's permittivity is that of one frozen domain. So a dopant or strain that makes it more polar can lower it here, and yet raise it at room temperature, by bringing the Curie point nearer. No such permittivity has a check against measurements.", "A finer k-mesh moved a soft mode's force constant by up to 0.1 eV/Å² in rutile, anatase and SrTiO₃, which is about 3% of a permittivity of 100, and 30% of one of 1,000. Equivalent axes can differ by as much. Four cases were repeated whole on finer meshes, which moved their gaps by under 1%.", "In the first 63 repeats in Quantum ESPRESSO, with other potentials, PBEsol's 1/ε differed by a median 3%. Soft crystals differed more: KTaO₃'s permittivity was about 330 here and 2,500 there, and BaO's 109 and 75.", "A doped cell is one arrangement, and not an average over them. So the arrangement, and the cell's shape, can decide the sign of a change, and of a trend with the share.", "The learned potential slightly favours polar forms. Of the first 135 cells that were searched again from another seed, two ended lower, by 1 and 4 meV per formula unit. "], "static_permittivity_normal_to_the_film": {"r²SCAN+rVV10": 62.7, "PBEsol": 71.7, "LDA": 62.8}, "static_permittivity_along_a_b_c": {"r²SCAN+rVV10": [32.4, 32.4, 62.8], "PBEsol": [31.6, 31.6, 71.7], "LDA": [34.6, 34.6, 62.8]}, "mean_static_permittivity": {"r²SCAN+rVV10": 42.5, "PBEsol": 45.0, "LDA": 44.0}, "principal_static_permittivities": {"r²SCAN+rVV10": [27.3, 36.9, 63.3], "PBEsol": [28.9, 33.7, 72.4], "LDA": [28.1, 40.7, 63.2]}, "optical_permittivity_along_a_b_c": {"PBEsol on the r²SCAN+rVV10 structure": [5.73, 5.73, 6.53], "PBEsol": [5.66, 5.66, 6.5], "LDA": [5.77, 5.77, 6.57]}, "normal to the film": {"static_permittivity's_numerical_range": {"r²SCAN+rVV10": [61.4, 64.2], "PBEsol": [69.8, 73.7], "LDA": [61.4, 64.2]}, "permittivity_between_fields_of_±1_MV_per_cm": {"r²SCAN+rVV10": 62.0, "PBEsol": 70.7, "LDA": 62.2}, "polarisation_gained_in_each_field_uC_per_cm2": {"r²SCAN+rVV10": [5.18, 5.63], "PBEsol": [5.79, 6.55], "LDA": [5.22, 5.61]}, "energy_stored_in_each_field_J_per_cm3": {"r²SCAN+rVV10": [2.52, 2.81], "PBEsol": [2.79, 3.3], "LDA": [2.56, 2.81]}}, "soft_mode_along_a_b_c_per_cm": {"r²SCAN+rVV10": [275, 275, 154], "PBEsol": [263, 263, 122], "LDA": [113, 113, 151]}, "its_share_of_the_ions'_permittivity": {"r²SCAN+rVV10": [0.12, 0.12, 0.54], "PBEsol": [0.12, 0.12, 0.18], "LDA": [0.12, 0.12, 0.54]}, "the_cell's_lowest_and_highest_optical_vibration_per_cm": {"PBEsol": [84, 864]}, "gap_eV": {"r²SCAN+rVV10": 2.62, "PBEsol": 2.21, "LDA": 2.19, "HSE06": 3.88, "dielectric-dependent hybrid": 3.82}, "dielectric-dependent_hybrid's_share_of_exact_exchange": 0.167, "space_group": {"r²SCAN+rVV10": "Cm, whose arrangement is itself polar", "PBEsol": "Cm, whose arrangement is itself polar", "LDA": "Cm, whose arrangement is itself polar"}, "a_b_c_A": {"r²SCAN+rVV10": [4.444, 4.444, 2.996], "PBEsol": [4.458, 4.458, 2.99], "LDA": [4.414, 4.414, 2.97]}, "angles_deg": {"r²SCAN+rVV10": [89.6, 89.6, 88.3], "PBEsol": [89.7, 89.7, 88.1], "LDA": [89.7, 89.7, 88.3]}, "volume_per_formula_unit_A3": {"r²SCAN+rVV10": 29.56, "PBEsol": 29.7, "LDA": 28.93}, "mean_polar_shift_of_Ti_along_a_b_c_A": {"r²SCAN+rVV10": [-0.029, -0.029, 0.046], "PBEsol": [-0.035, -0.035, 0.048], "LDA": [-0.027, -0.027, 0.044]}, "polarisation_of_the_ions'_shifts_by_formal_charges_uC_per_cm2": {"r²SCAN+rVV10": 11.0, "PBEsol": 12.3, "LDA": 10.4}, "as_a_film": {"normal_along_a_b_c": [0.0, 0.0, 1.0], "mean_stress_in_the_plane_GPa": {"r²SCAN+rVV10": -6.9, "PBEsol": -6.3, "LDA": -7.0}, "energy_over_the_stress-free_cell_meV_per_formula_unit": {"r²SCAN+rVV10": 25.1, "PBEsol": 23.4, "LDA": 25.1}}, "what_explains_them_in_r²SCAN+rVV10": {"by_element": {"Al": {"mean_bond_A": 1.86, "shortest_bond_A": 1.78, "coordination": 5.5, "largest_shift_A": 0.28, "mean_PBEsol_born_charge_along_a_b_c_e": [3.45, 3.45, 3.48]}, "Ti": {"mean_bond_A": 1.918, "shortest_bond_A": 1.758, "coordination": 5.4, "largest_shift_A": 0.42, "mean_PBEsol_born_charge_along_a_b_c_e": [5.38, 5.38, 6.38]}, "O": {"largest_shift_A": 0.28, "mean_PBEsol_born_charge_along_a_b_c_e": [-2.61, -2.61, -3.02]}}, "framework's_bonds": {"ideal": 45, "lost": 0, "new": 0}, "cations_on_the_sites_beside_each_anion_vacancy": ["Al Ti Ti"], "valence_edge": {"over_the_mean_potential_at_the_oxygen_cores_eV": 122.71, "elements'_shares": {"O": 0.98}}, "conduction_edge": {"over_the_mean_potential_at_the_oxygen_cores_eV": 125.33, "elements'_shares": {"Ti": 0.9, "O": 0.09}}}, "changes": {"from": "rutile TiO₂ with 2 Al for Ti and 1 O vacancy in 8 formula units, in the lowest arrangement found, as a (001) film at 0% biaxial strain", "1000 over the static permittivity normal to the film": {"r²SCAN+rVV10": 1.0, "PBEsol": 1.0, "LDA": 1.0, "methods_agree_on_the_sign": "yes"}, "1000 over the mean static permittivity": {"r²SCAN+rVV10": -0.3, "PBEsol": 0.1, "LDA": -0.4, "methods_agree_on_the_sign": "too close to tell"}, "the permittivity between fields of ±1 MV/cm normal to the film": {"r²SCAN+rVV10": -4.1, "PBEsol": -5.1, "LDA": -3.9, "methods_agree_on_the_sign": "yes"}, "the gap, in eV": {"r²SCAN+rVV10": 0.05, "PBEsol": 0.04, "LDA": 0.05, "HSE06": 0.08, "dielectric-dependent hybrid": 0.04, "methods_agree_on_the_sign": "yes"}}, "second_code": {"method": "PBEsol in Quantum ESPRESSO 7.5, with PseudoDojo's norm-conserving potentials at 100 Ry, on VASP's PBEsol structure and k-points. It has its own optical permittivity, Born charges and forces, with the ions free only along VASP's responses to fields. A negative inverse means that this structure is unstable there.", "1000_over_each_principal_static_permittivity": {"VASP": [13.8, 29.7, 34.6], "Quantum ESPRESSO": [14.2, 30.2, 35.6]}, "mean_optical_permittivity": {"VASP": 5.94, "Quantum ESPRESSO": 5.87}, "its_pressure_less_VASP's_GPa": -0.6}, "r²SCAN+rVV10_structure": {"cell_A": [[4.51, 4.51, 0.033], [4.377, -4.377, 0.0], [-4.459, -0.082, -6.009]], "fractional_positions": {"Al": "0.3674 0.8673 0.7347; 0.8759 0.3958 0.7916", "Ti": "0.1051 0.6315 0.2630; 0.3210 0.2530 0.5061; 0.5835 0.1011 0.2022; 0.9839 0.9966 0.9932; 0.7410 0.7525 0.5050; 0.4732 0.4951 0.9902", "O": "0.3662 0.1724 0.7383; 0.3662 0.5658 0.7383; 0.0550 0.7531 0.5063; 0.4492 0.7523 0.5045; 0.1322 0.3206 0.2606; 0.1322 0.9400 0.2606; 0.1932 0.5019 0.0037; 0.8829 0.0828 0.7549; 0.8829 0.6722 0.7549; 0.6070 0.2559 0.5118; 0.6315 0.4254 0.2540; 0.2915 0.9891 0.9782; 0.6832 0.9915 0.9830; 0.6315 0.8286 0.2540; 0.7992 0.5055 0.0109"}}, "run_times": ["a search with the learned potential PET-MAD, 2 runs (23 atoms): 49 to 105 s each on 16 vCPUs (Intel Xeon).", "a search with the learned potential PET-MAD (23 atoms): 110 s on 32 vCPUs (Intel Xeon).", "PBEsol permittivity and Born charges by perturbation theory in Quantum ESPRESSO (23 atoms): 1,914 s on 16 vCPUs (Intel Xeon).", "PBEsol forces on displaced atoms in Quantum ESPRESSO, 3 runs (23 atoms): 453 to 511 s each on 16 vCPUs (AMD EPYC, Intel Xeon)."]}